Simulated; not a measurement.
{"material": "amorphous Si₈₅B₁₅ oxide", "family": "silicate glasses and oxynitrides", "design": {"base": "Si", "second": "B", "second_percent": 15, "third": null, "third_percent": 0, "fourth": null, "fourth_percent": 0, "nitrogen": 0}, "nominal_atomic_percent": {"B": 5.13, "O": 65.81, "Si": 29.06}, "method": "One cell of this glass, which learned potentials quenched from the melt and DFT then relaxed. One cell's values scatter about the glass's. Springs kept the hot anions from pairing. So fast a quench leaves more disorder than a real glass has, and the composition may really crystallise or unmix. VASP then calculated the cells in r²SCAN+rVV10 at one k-point, without spin. A cell counts as relaxed if no force is over 0.15 eV/Å. A learned potential proposes how the ions follow a strain or a field, and directions in which it slides are pinned. That can leave one cell's modulus a fifth too high. The moduli are Voigt's averages, an upper bound. Neighbours are counted within 1.32 times the cation's usual distance to its three nearest anions, and their means are over the cations. The mean bond length averages each kind of bond's median. The formation energy is from the elements' crystals and molecules, whose runs had their own cutoff and k-meshes, with no correction. The electrons' responses are plain r²SCAN's. The spectrum is of independent electrons on a finer mesh, with the empty bands raised by HSE06's shift. Tauc's line is fitted where α is 30,000 to 200,000 per cm, and no gap is given where it ends well below the cells' lowest transitions. The index is at 633 nm, from ε∞ in a finite field, with that spectrum's dispersion.", "check_against_measurements": {"summary": "Against measurements on dense films and bulk glasses of oxides and oxynitrides, this method's mean error, and its root-mean-square error in a change, were: density 1% low and 5% (45 cases); Young's modulus 18% low and 21% (29 cases); index 1% high and 3% (34 cases); dielectric constant κ 3% low and 37% (76 cases); Tauc gap 13% low and 23% (31 cases, and 1 with no value). Over amorphous materials of all sorts, they were 1% high and 2% for 50 bond lengths, and 1% high and 13% for 53 coordination numbers. No formation energy or thermal conductivity was compared.", "properties": {"density": {"bar": "met", "least_change_taken_as_resolved": "12%"}, "Young's modulus": {"bar": "missed, with an error in a change of 21% (23% among films), against a bar of 11% and 64% for predicting no change", "least_change_taken_as_resolved": "26%"}, "refractive index": {"bar": "missed, with an error in a change of 4.1% among films, against a bar of 3.5% and 19% for predicting no change", "least_change_taken_as_resolved": "7%"}, "dielectric constant κ": {"bar": "missed, with an error in a change of 37% (45% among films), against a bar of 15% and 90% for predicting no change", "least_change_taken_as_resolved": "45%"}, "Tauc gap": {"bar": "missed, with an error in a change of 23%, against a bar of 9% and 39% for predicting no change", "least_change_taken_as_resolved": "26%"}, "mean bond length": {"bar": "missed, with an error in a change of 2.7% among films, against a bar of 2% and 22% for predicting no change", "least_change_taken_as_resolved": "4%"}, "mean coordination number": {"bar": "missed, with an error in a change of 13% (15% among films), against a bar of 10% and 69% for predicting no change", "least_change_taken_as_resolved": "17%"}}}, "atoms_in_the_cell": {"B": 4, "O": 64, "Si": 29}, "density_g_per_cm3": 2.106, "youngs_modulus_gpa": 57.835, "mean_coordination": 3.879, "mean_bond_length_angstrom": 1.599, "formation_energy_ev_per_atom": -2.912, "static_dielectric_constant": 3.493, "refractive_index": 1.443, "tauc_gap_ev": 8.238, "bulk_modulus_gpa": 31.15, "shear_modulus_gpa": 24.289, "electronic_dielectric_constant": 2.062, "hse06_gap_between_levels_at_gamma_ev": 7.329, "failures": [], "structure_from_the_learned_potential": {"cubic_cell_side_angstrom": 11.4, "positions_angstrom": {"B": [[10.112, 1.409, 9.793], [2.81, 0.323, 9.863], [6.794, 8.901, 4.445], [4.685, 1.482, 2.355]], "O": [[2.738, 7.675, 3.075], [6.103, 4.015, 4.313], [11.113, 5.458, 4.592], [9.888, 5.021, 6.701], [0.669, 9.712, 1.092], [10.307, 5.353, 2.105], [1.532, 1.346, 4.429], [11.05, 3.137, 3.401], [7.081, 9.017, 3.112], [5.758, 7.348, 8.2], [9.538, 9.029, 1.834], [7.731, 9.671, 7.373], [1.005, 5.482, 7.128], [1.754, 0.565, 9.036], [11.285, 7.274, 0.696], [5.17, 4.81, 8.522], [0.173, 8.04, 3.157], [6.558, 0.408, 8.437], [3.465, 0.982, 2.725], [10.438, 1.349, 5.17], [9.048, 3.588, 0.115], [4.664, 10.348, 7.387], [8.765, 1.659, 9.803], [1.167, 8.074, 7.377], [10.523, 0.197, 9.363], [7.535, 8.402, 9.908], [3.419, 6.517, 7.323], [5.409, 8.015, 0.113], [7.659, 2.331, 2.999], [3.807, 5.109, 3.392], [0.565, 3.356, 5.835], [0.14, 4.73, 11.328], [4.862, 2.858, 2.291], [6.703, 3.325, 10.201], [8.268, 11.261, 2.466], [10.15, 8.747, 6.323], [1.148, 9.297, 5.084], [0.827, 9.652, 9.858], [7.678, 4.077, 7.872], [8.721, 4.493, 3.931], [3.82, 0.062, 5.16], [4.051, 0.67, 9.4], [1.531, 5.559, 2.034], [0.375, 10.538, 7.342], [8.062, 2.573, 5.545], [9.856, 2.627, 7.474], [5.464, 10.021, 9.981], [8.368, 7.258, 7.644], [8.82, 0.423, 6.894], [5.729, 0.621, 2.271], [3.796, 2.722, 4.655], [7.384, 1.516, 0.554], [3.819, 6.634, 9.888], [7.272, 9.782, 0.63], [9.944, 4.553, 9.266], [5.562, 9.318, 4.961], [2.629, 11.062, 11.065], [1.866, 6.862, 5.191], [11.001, 2.344, 10.279], [6.428, 0.117, 5.87], [2.733, 8.473, 11.379], [7.286, 5.852, 9.674], [7.77, 8.306, 5.213], [3.817, 6.319, 1.089]], "Si": [[11.082, 8.552, 1.695], [4.628, 3.733, 3.664], [5.056, 10.632, 5.806], [0.25, 2.286, 4.663], [9.296, 4.099, 7.868], [4.526, 6.32, 8.475], [7.282, 1.082, 2.088], [0.509, 10.932, 8.9], [6.663, 4.476, 9.073], [2.985, 6.164, 2.451], [1.491, 8.01, 4.104], [0.165, 5.75, 1.18], [7.948, 2.548, 10.891], [8.076, 9.708, 2.028], [6.426, 9.081, 10.866], [8.564, 8.5, 6.612], [7.597, 3.371, 4.214], [10.275, 4.588, 3.5], [7.382, 11.232, 7.165], [10.41, 3.827, 10.633], [9.297, 1.775, 6.219], [3.936, 7.397, 11.303], [0.326, 9.17, 6.505], [7.266, 7.239, 8.835], [11.371, 4.845, 6.076], [3.135, 1.262, 4.292], [5.16, 11.061, 8.797], [1.709, 9.709, 11.232], [1.92, 6.761, 6.805]]}}, "structure_relaxed_by_dft": {"cubic_cell_side_angstrom": 11.405, "positions_angstrom": {"B": [[10.109, 1.412, 9.782], [2.811, 0.327, 9.864], [6.794, 8.893, 4.461], [4.688, 1.476, 2.362]], "O": [[2.739, 7.676, 3.079], [6.103, 4.018, 4.321], [11.127, 5.469, 4.589], [9.892, 5.021, 6.688], [0.677, 9.716, 1.096], [10.311, 5.367, 2.104], [1.525, 1.343, 4.423], [11.051, 3.148, 3.395], [7.096, 9.036, 3.131], [5.767, 7.358, 8.211], [9.543, 9.033, 1.833], [7.749, 9.667, 7.386], [1.006, 5.483, 7.13], [1.755, 0.564, 9.031], [11.293, 7.283, 0.69], [5.17, 4.817, 8.514], [0.175, 8.037, 3.153], [6.563, 0.411, 8.434], [3.469, 0.97, 2.734], [10.43, 1.358, 5.167], [9.047, 3.594, 0.102], [4.666, 10.348, 7.397], [8.757, 1.657, 9.801], [1.173, 8.081, 7.377], [10.522, 0.198, 9.352], [7.544, 8.405, 9.921], [3.423, 6.528, 7.324], [5.414, 8.017, 0.105], [7.666, 2.329, 3.02], [3.801, 5.107, 3.395], [0.564, 3.355, 5.829], [0.137, 4.733, 11.333], [4.862, 2.855, 2.301], [6.697, 3.32, 10.197], [8.286, 11.27, 2.469], [10.157, 8.735, 6.323], [1.148, 9.299, 5.08], [0.831, 9.662, 9.858], [7.685, 4.09, 7.876], [8.725, 4.5, 3.937], [3.818, 0.054, 5.167], [4.058, 0.672, 9.404], [1.528, 5.567, 2.034], [0.371, 10.54, 7.338], [8.06, 2.589, 5.564], [9.863, 2.63, 7.483], [5.481, 10.031, 9.984], [8.379, 7.25, 7.661], [8.821, 0.423, 6.892], [5.742, 0.621, 2.28], [3.796, 2.714, 4.656], [7.395, 1.528, 0.566], [3.823, 6.642, 9.889], [7.272, 9.79, 0.642], [9.947, 4.569, 9.261], [5.556, 9.307, 4.97], [2.627, 11.07, 11.068], [1.867, 6.862, 5.194], [10.997, 2.353, 10.263], [6.434, 0.094, 5.87], [2.734, 8.475, 11.381], [7.276, 5.852, 9.689], [7.763, 8.291, 5.232], [3.817, 6.323, 1.089]], "Si": [[11.088, 8.559, 1.693], [4.627, 3.733, 3.671], [5.054, 10.622, 5.812], [0.243, 2.285, 4.654], [9.302, 4.107, 7.863], [4.53, 6.328, 8.475], [7.294, 1.086, 2.098], [0.506, 10.939, 8.895], [6.66, 4.476, 9.074], [2.987, 6.165, 2.451], [1.49, 8.008, 4.105], [0.164, 5.758, 1.176], [7.945, 2.549, 10.889], [8.082, 9.716, 2.037], [6.434, 9.09, 10.877], [8.572, 8.488, 6.621], [7.601, 3.38, 4.227], [10.278, 4.602, 3.5], [7.391, 11.226, 7.17], [10.412, 3.837, 10.628], [9.296, 1.779, 6.229], [3.94, 7.401, 11.307], [0.324, 9.171, 6.502], [7.273, 7.242, 8.849], [11.381, 4.847, 6.072], [3.13, 1.252, 4.299], [5.166, 11.07, 8.803], [1.714, 9.714, 11.235], [1.923, 6.763, 6.811]]}}, "run_times": ["melt and quench on the learned potential PET-MAD-S 1.6, 2 runs (102 atoms): 2,970 to 3,012 s each on 4 vCPUs (Intel Xeon).", "r²SCAN+rVV10 relaxation in VASP, 6 runs (97 to 102 atoms): 236 to 452 s each on 16 vCPUs (AMD EPYC, Intel Xeon).", "r²SCAN response to a field in VASP, 4 runs (97 to 102 atoms): 976 to 2,209 s each on 16 vCPUs (AMD EPYC).", "r²SCAN response to a field in VASP (again, by damped steps, as the Born charges had missed their sum rule), 4 runs (97 to 102 atoms): 1,609 to 3,538 s each on 16 vCPUs (AMD EPYC, Intel Xeon).", "r²SCAN+rVV10 force constants in VASP, 4 runs (97 to 102 atoms): 440 to 797 s each on 16 vCPUs (AMD EPYC, Intel Xeon).", "r²SCAN+rVV10 elastic constants in VASP, 6 runs (97 to 102 atoms): 804 to 1,221 s each on 16 vCPUs (AMD EPYC, Intel Xeon).", "HSE06 levels in VASP, 4 runs (97 to 102 atoms): 103 to 170 s each on 16 vCPUs (AMD EPYC, Intel Xeon).", "r²SCAN optical spectrum in VASP, 4 runs (97 to 102 atoms): 364 to 620 s each on 16 vCPUs (AMD EPYC).", "melt and quench on the learned potential PET-MAD-S 1.6 (with VASP's single points, to correct its pressure), 4 runs (97 to 102 atoms): 2,689 to 2,757 s each on 4 vCPUs (Intel Xeon)."]}